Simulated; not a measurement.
{"formula": "GaAs", "space_group": "F-43m", "property": "point defect", "of": {"defect": "Se on As's site"}, "method": {"name": "HSE06 supercell at one k-point, with the atoms relaxed from where r²SCAN left them after a search in PBEsol, and corrected for its size, with r²SCAN's changes of energy in a larger supercell of 128 atoms", "program": "VASP 6.6.1, with our DFT code for the band gap and the permittivities, and pydefect 0.10.1 for the correction", "known_error": "Twenty donors' levels were 0.13 eV from measured ones on average, but the eight deeper than 0.1 eV were 0.3 off and the worst 1.2; those tests had no larger supercell and no relaxation in the hybrid."}, "notes": ["A DX centre isn't ruled out, since the search has missed that deep state of charge −1 in other such donors. Only the nearest neighbours are listed, so longer bonds may be left out.", "A shallow level's depth isn't the hybrid's own, since the model takes its mass and permittivity from the study in r²SCAN."], "structure": {"cell": {"a": 5.666}, "sites": [["Ga", "4a", 0, 0, 0], ["As", "4c", 0.25, 0.25, 0.25]], "relaxed_in": "r²SCAN", "starting_structure": "a measured one from the Crystallography Open Database"}, "values": {"host_band_gap_eV": 1.35, "stable_charges": [1, 0], "further_charges_may_be_stable": true, "transition_levels": [{"charges": "+1/0", "above_valence_band_eV": 1.35, "below_conduction_band_eV": 0.0, "kind": "shallow donor"}]}, "measured": ["Measured on GaAs (zincblende, F-43m): defect level below the conduction band 0.0059 eV (for Se, donor).", "Measured on GaAs (F-43m): defect level below the conduction band 0.005 eV (for Se, donor).", "Measured on GaAs (F-43m): defect level below the conduction band 0.006 eV (for Se, donor, on As site).", "Measured on GaAs (F-43m): defect level below the conduction band 5.79 meV (for Se, donor, As site).", "Measured on GaAs (F-43m): defect level below the conduction band 0.00587 eV (for Se, donor)."], "ground_state": {"method": "r²SCAN", "program": "our DFT code", "energy_above_hull_meV_per_atom": 0, "magnetic_order": "none"}, "notes_on_the_results": {"notes": ["Charges from +1 to −3 were calculated, in a supercell of 54 atoms whose images lie 12.0 Å apart. There, at one mean-value k-point, away from Γ, VASP relaxed 17 defect structures with PBEsol, and then, with r²SCAN, the best at each charge that the defect held. A relaxation stops, often at its first step in the second functional, once it is predicted to gain under 4 meV more in the first or 8 meV in the second, and that gain is counted. One that runs out of steps may have up to 50 meV left. The size correction (after Kumagai and Oba) uses a static permittivity of 13.6.", "VASP then relaxed the perfect cell and five of the defect's structures in HSE06, on the same lattice. The perfect cell's atoms hardly moved. The valence-band top is the perfect cell's highest level, moved by r²SCAN's step from its k-point to the true top, and the gap of 1.4 eV is HSE06's by our DFT code.", "With r²SCAN, VASP also relaxed the states that are stable or nearly so in a larger supercell, of 128 atoms whose images lie 16.0 Å apart, and corrected them likewise. That changed their energies by −0.01 eV at +1. HSE06 wasn't run in that cell, and its energies at those charges are given the same changes.", "As the Fermi level rises through the gap, the defect's charge goes from +1 to 0. (+1/0) is shallow: no deeper state of its electron was found, and a hydrogen-like model with a calculated band mass of 0.072 free-electron masses binds it by under 0.01 eV. No negative state was found to be stable in the gap.", "Counting from the valence-band top, the study from r²SCAN's energies, in the same gap, has (+1/0) shallow, under 0.01 eV from the conduction-band bottom by a hydrogen-like model.", "At a charge of +1, it has 4 Ga at 2.56 Å, where As had 4 Ga at 2.45 Å.", "The defect's own relaxation in HSE06 gained 0.00 eV at +1, 0.01 eV at 0, 0.03 eV at −1, 0.02 eV at −2 and 0.01 eV at −3.", "The remaining notes are on the crystal's structure and ground state.", "At its size, the gap in r²SCAN is typically 20 to 40% too narrow, by our tests, and can be under half the real one."]}, "run_times": {"this_property": ["Our DFT code, r²SCAN single point (2 atoms, 6×6×6 k-mesh): 3 s on 4 vCPUs (AMD EPYC).", "Our DFT code, HSE06 single point with band energies (2 atoms, 7×7×7 k-mesh, bands at 1 k-point): 8 s on 16 vCPUs (AMD EPYC).", "Our DFT code, r²SCAN single point with band energies (2 atoms, 7×7×7 k-mesh, bands at 4 k-points): 4 s on 4 vCPUs (AMD EPYC).", "Our DFT code, r²SCAN DFPT Γ-point phonons, permittivity and Born charges with their ground state (2 atoms, 8×8×8 k-mesh, 8×8×8 k-mesh for the density and further k-points of its own for the field's response): 16 s on 4 vCPUs (Intel Xeon).", "pydefect, finite-size charge corrections, 24 runs: 2 to 3 s each on 4 vCPUs (AMD EPYC), summing to 55 s.", "Its runs, timed or not, include those on the perfect crystal, and the semilocal search for the defect's structures."]}}